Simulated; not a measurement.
{"property": "migration barrier of a dopant or an impurity", "host": "Ga2O3", "host_structure": "β-phase", "guest": "Fe", "defect": "interstitial Fe", "charge": 3, "unpaired_electrons": 5, "choice_of_charge": "A rough first look in r²SCAN tried the charges +3, +2, +1 and 0. This one was taken as the lowest of those over part of the gap. It needn't be the stable one at a given Fermi level.", "definition": "The highest point of the lowest path that was found on which the guest can travel without end in at least one direction, counted from the defect's lowest form (a form is a relaxed local minimum), at a fixed charge and spin. As for diffusion in equilibrium, the path needn't pass through that form, though a guest that starts there has to get out of it first. The guest may take a host atom's site while that atom stays beside it (within 3.3 Å for the lowest form, unless the path has a lower one, and about 4.5 Å on the way, or 0.3 Å more in the larger cell). It leaves out the energy to form the defect, and any trapping at others.", "method": "Plane-wave PAW DFT in our DFT code, on the host's r²SCAN lattice, with the supercell fixed and all atoms free. Forms were relaxed from many starts and joined by climbing-image elastic bands, in r²SCAN at 420 eV, in 90 sites with one mean-value k-point. The search then went on from its low forms and hops in 240 sites with one mean-value k-point. In all it took 200 relaxations and 178 bands in r²SCAN. r²SCAN's barrier is from single points on the deciding structures, at 520 eV with 2×2×2 k-points. HSE06's adds to each of those the change from r²SCAN to HSE06 in the 90-site cell, where both relaxed the forms and the bands. HSE06 had no search of its own. The number of unpaired electrons was held, and a path on which it changes could be lower. A charged cell has a uniform background, and no correction, which would nearly cancel in a barrier. There is no zero-point, thermal, spin–orbit or added dispersion term.", "known_errors": "Against measured barriers of interstitials, r²SCAN missed 13 in covalent semiconductors, mostly silicon, by 0.11 eV on average (at worst 0.75 too low); 5 of H, Li and He in TiO₂, SnO₂ and In₂O₃ by 0.42 eV on average (at worst 1.15 too low); and 10 loosely measured ones, most in nitrides, by 0.43 eV on average (at worst 1.15 too low). HSE06 did about as well. None was of a halogen or in HfO₂, ZrO₂ or Al₂O₃, and a measured barrier can include trapping or be along a harder direction. The search can miss a lower form or path. A second one, with other random starts and twice the effort, moved 3 of 97 barriers by over 0.1 eV. VASP, on the same structures, came within 0.02 eV of 18 r²SCAN barriers of closed-shell defects in hosts with a gap, on average, and 0.11 at worst.", "migration_barrier_eV": {"r2SCAN": 0.69, "HSE06": 0.66}, "r2SCAN_barrier_is_for_travel": "along [0 1 0]", "directions": {"about": "These are r²SCAN's as relaxed, and those by extent count from form A. Directions and planes are in the conventional cell, and stand for their equivalents, which together may span more dimensions than one path does. All but the lowest had a lighter search, and so are upper bounds.", "r2SCAN_barriers_by_extent_of_travel_eV": {"along [0 1 0]": 0.69, "within the (1 0 0) plane": 1.06, "in all three dimensions": 1.08}}, "path": {"about": "Structures and energies here are r²SCAN's as relaxed, before the final single points, and energies count from form A. A letter stands for all of a form's copies by symmetry, and a hop may be taken either way. Up to five of the lowest forms are listed, with those on the path. Other atoms than those named may lie well off their sites.", "forms": {"A": {"r2SCAN_energy_eV": 0.0, "is": "Fe 0.8 Å from a site of Ga, with a displaced Ga atom 2.6 Å from it. Nearest to the guest are 3 O at 1.84 to 1.90 Å and 1 O at 2.23 Å."}, "B": {"r2SCAN_energy_eV": 0.05, "is": "Fe between the sites. Nearest to the guest are 4 O at 1.83 to 1.88 Å."}, "C": {"r2SCAN_energy_eV": 0.06, "is": "Fe between the sites, with a displaced Ga atom 2.9 Å from it. Nearest to the guest are 4 O at 1.84 to 2.01 Å."}, "D": {"r2SCAN_energy_eV": 0.11, "is": "Fe between the sites, with a displaced Ga atom 2.9 Å from it. Nearest to the guest are 6 O at 1.85 to 2.29 Å."}, "E": {"r2SCAN_energy_eV": 0.25, "is": "Fe between the sites, with a displaced Ga atom 2.8 Å from it. Nearest to the guest are 3 O at 1.80 to 1.88 Å and 1 O at 2.08 Å."}, "F": {"r2SCAN_energy_eV": 0.41, "is": "Fe between the sites. Nearest to the guest are 5 O at 1.82 to 2.15 Å."}, "G": {"r2SCAN_energy_eV": 0.58, "is": "Fe between the sites. Nearest to the guest are 4 O at 1.92 to 2.01 Å and 2 O at 2.33 to 2.34 Å."}}, "hops": [{"hop": 1, "between": ["B", "F"], "largest_moves": "Fe by 1.2 Å", "r2SCAN_energies_along_it_eV": [0.05, 0.25, 0.57, 0.49, 0.41]}, {"hop": 2, "between": ["F", "G"], "largest_moves": "Ga by 1.0 Å and Fe by 0.6 Å", "r2SCAN_energies_along_it_eV": [0.41, 0.52, 0.69, 0.61, 0.58], "is_the_highest": true}], "a_sequence_of_hops_that_repeats": [1, 2, 2, 1], "at_the_highest_saddle": "Nearest to the guest are 5 O at 1.85 to 2.07 Å.", "r2SCAN_top_of_the_lowest_path_found_that_passes_through_A_as_relaxed_eV": 1.47}, "r2SCAN_as_relaxed_by_sites_in_the_supercell_eV": {"90": 0.79, "240": 0.69, "90, for the larger cell's form and saddle": 0.79}, "structures": {"about": "The cells are the host's r²SCAN ones. The atoms are those within 4.5 Å of the guest, in Å from it, as r²SCAN relaxed them. The saddle needn't lie beside the lowest form.", "space_group": "C2/m (12)", "conventional_cell_ang": [[12.255, 0.0, 0.0], [0.0, 3.039, 0.0], [-1.386, 0.0, 5.64]], "supercell_ang": [[13.641, 0.0, -5.64], [-2.772, 9.117, 11.281], [-2.772, -9.117, 11.281]], "lowest_form": ["Fe 0.00 0.00 0.00", "O 1.53 0.00 1.03", "O -0.27 1.64 -0.92", "O -0.27 -1.64 -0.92", "O -2.22 0.00 -0.18", "O -0.88 1.46 1.80", "O -0.88 -1.46 1.81", "O 1.84 0.00 -1.72", "Ga -2.01 0.00 1.62", "Ga 1.05 1.60 -2.26", "Ga 1.05 -1.60 -2.26", "Ga -2.26 1.53 -1.54", "Ga -2.26 -1.53 -1.54", "Ga -0.51 3.08 0.55", "Ga -0.51 -3.08 0.55", "Ga 2.48 1.57 1.26", "Ga 2.48 -1.57 1.26", "O -1.86 0.00 -2.68", "O 1.38 3.01 0.93", "O 1.38 -3.01 0.93", "O -2.38 2.99 -0.09", "O -2.38 -2.99 -0.09", "O 0.65 0.00 3.82", "Ga -0.30 1.54 3.60", "Ga -0.30 -1.54 3.60", "O 3.72 1.53 -0.10", "O 3.72 -1.53 -0.10", "Ga 3.81 0.00 -1.46", "O 2.02 3.08 -1.86", "O 2.02 -3.08 -1.86", "O 0.51 1.52 -3.97", "O 0.51 -1.53 -3.97", "O -3.33 0.00 2.89", "O 2.91 1.53 3.02", "O 2.91 -1.53 3.02", "O -1.89 3.04 -2.68", "O -1.89 -3.05 -2.68"], "highest_saddle": ["Fe 0.00 0.00 0.00", "O -0.36 -1.19 1.37", "O -1.82 0.28 -0.54", "O -0.20 1.61 1.16", "O 2.02 0.21 0.36", "O 0.66 -1.07 -1.64", "O 0.72 1.81 -1.70", "Ga 1.76 1.96 -0.21", "Ga 2.21 -1.39 -0.67", "Ga -2.30 -1.28 0.82", "Ga -0.43 0.34 2.82", "Ga -2.14 1.90 0.73", "O -2.34 0.35 2.08", "Ga 1.01 0.37 -3.02", "O -1.86 -2.69 -0.44", "Ga -2.32 0.34 -2.35", "O 1.48 0.34 3.09", "O 2.16 -2.77 0.47", "O -0.91 0.35 -3.55", "O -1.79 3.38 -0.46", "O 2.92 0.31 -2.51", "Ga -0.43 -2.71 2.80", "Ga 0.90 -2.71 -2.95", "Ga 4.02 0.35 0.84", "O 2.11 3.54 0.49", "Ga -2.30 -2.70 -2.22", "O -2.35 -2.73 2.14", "O -0.78 -1.18 3.94", "O -4.11 -1.18 0.36", "Ga 1.05 -4.19 0.10", "O -3.29 -1.19 -2.54", "O 4.14 -1.16 -0.50", "Ga 2.46 -1.18 3.39", "O 1.48 -2.70 3.11", "O 3.94 1.87 -0.45", "O -0.75 1.89 3.91", "O -0.28 -4.20 1.39", "O -4.02 1.86 0.36", "O 2.85 -2.56 -2.35"]}, "warnings_in_any_run_including_those_set_aside": {"cutoff_below_recommended": "The cutoff of 420 eV is below the recommended 500 eV.", "changed_orbitals": "An atom's p, d or f electrons moved to other orbitals or atoms between two SCF runs.", "changed_spin": "The magnetic moment of an atom or the cell changed by 0.4 Bohr magnetons between two SCF runs.", "neb_end_point": "The last end point is at least 0.314 eV higher than another geometry on the same side of the energy maximum, so the barrier from this end point is underestimated."}, "run_times": ["a first look at one charge, with several r²SCAN relaxations side by side, in our DFT code (91 atoms): 614 s on 16 vCPUs (AMD EPYC).", "a stretch of the search, which is many r²SCAN relaxations and elastic bands, in our DFT code, 5 runs (91 atoms): 2,714 to 6,435 s each on 16 vCPUs (AMD EPYC).", "r²SCAN single point, in our DFT code, 2 runs (91 atoms): 27 to 29 s each on 16 vCPUs (AMD EPYC, Intel Xeon).", "a stretch of the search, which is many r²SCAN relaxations and elastic bands, in our DFT code, 3 runs (241 atoms): 1,090 to 6,431 s each on 32 vCPUs (AMD EPYC).", "r²SCAN single point, at the higher cutoff and on the finer mesh, in our DFT code, 8 runs (241 atoms): 498 to 687 s each on 16 vCPUs (AMD EPYC).", "relaxations in r²SCAN and then in HSE06, in our DFT code, 3 runs (91 atoms): 136 to 220 s each on 16 vCPUs (AMD EPYC).", "elastic bands in r²SCAN and then in HSE06, with their ends' relaxations, in our DFT code, 5 runs (91 atoms): 473 to 959 s each on 16 vCPUs (AMD EPYC).", "HSE06 single point, in our DFT code (91 atoms): 128 s on 16 vCPUs (AMD EPYC)."]}